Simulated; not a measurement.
{"film": "amorphous Ga–Zn oxide (Ga:Zn = 5:1)", "defect": "one added H", "method": "Plane-wave PAW DFT in VASP 6.6.1, with the potentials In_d, Ga_d_GW, Zn, O and H, at 450 eV, in a periodic amorphous cell of about 72 metal atoms, made self-consistent at the one k-point (¼, ¼, ¼). Each run begins with a rough one in PBEsol, which in a charged cell gives a BRMIX warning, as it starts from neutral atoms. Every run is a single point at a structure that r²SCAN relaxed in our DFT code, in a cell that a learned potential had quenched. A defect's structure is a minimum from a search about one site. It needn't be the lowest there, nor its charge the stable one. The cell has one defect for about 100 O, and a uniform background cancels any charge. Its O are matched to the perfect film's by the least movement, which also names any vacant site, and a distance from the defect is from the nearest of that site and its H. r²SCAN and LAK are meta-GGAs, and HSE06 is a screened hybrid. A quadrupole coupling, as NMR sees it, is C_Q = eQV_zz/h, where V_zz is the largest principal value in size of the electric field gradient at the nucleus, with the atoms at rest and no spin. η is that tensor's asymmetry, from 0 to 1, and near 1 the sign of C_Q means little. Q is 2.85783 for ²H, −25.58 for ¹⁷O, 772 for ¹¹⁵In, 107 for ⁷¹Ga and 122 for ⁶⁷Zn, in mb (Pyykkö, Mol. Phys. 116, 1328, 2018), the last good to 8%. The cores are frozen, so their polarisation is left out. The atoms described are any H, any hydroxyl's O, the nearest metal to any H on metal and, where electrons are trapped, the nearby metal or pair of metals whose spheres gain most s electrons in r²SCAN. Beside an H, those must also match the metals that hold the electrons in our DFT code. If that leaves no O or no metal, the most changed one is added, which is that within 4 Å whose 1s level the defect moves most, up or down. In, Ga and Zn count as bonded to O within 2.65, 2.35 and 2.5 Å, and to H within 2.45, 2.2 and 2.25, and H to O within 1.3.", "film's_making": "The film is modelled by 8 cubic, periodic and stoichiometric cells of 174 atoms, with no surface and no hydrogen of their own. A learned potential cooled each from a melt, at 10 K/ps from 1,900 to 700 K, at no pressure. r²SCAN relaxed the cells to zero pressure, though a cube keeps a shear stress of about 1 GPa, and aged them: it put a vacancy (neutral, and +2) or a proton at each O, or a hydride beside each metal atom, relaxed, undid that and relaxed again, and kept any form that was over 0.04 eV lower with no O–O or metal–metal bond. A wider search can still find lower ones. A sputtered or ALD film isn't made so, and its structure may differ.", "known_errors": "Against PySCF's r²SCAN with all electrons in 11 small molecules, the gradients at In, Ga and Zn were on average 10 to 12% too small with the usual potentials, and 2 to 4% with semicore ones, which free the next s and p shells. With either they were about 4% too small at O, and 3% too large at H. In four cells of amorphous InGaZnO₄, semicore potentials raised In's by 10%, Ga's by 9% and Zn's by 4%. No value here is corrected for that. In five defects' cells with the usual potentials, a cutoff of 600 eV or four k-points moved an element's in r²SCAN by under 1% on average. No larger cell was tried, and no second code has repeated a film.", "lab_check": "Against seven measured couplings of Zn, Ga and O in crystalline oxides and hydroxides, r²SCAN's median miss was 20%, which misses our bar of 15%, LAK's 20% and HSE06's 18%. r²SCAN's were 20 to 26% too small at three Ga, 43% at the one Zn, and up to 17% too large at three O. With semicore potentials, which we tried afterwards, its median miss was 18%. We found none at In or H, or in a film.", "series": "Quadrupole couplings: added H atoms in amorphous Ga–Zn oxide (Ga:Zn = 5:1)", "cell": {"name": "cell 2, site 115", "atoms_with_no_defect": "Ga60 Zn12 O102", "side_Å": 12.89, "film's_density_g/cm³": 5.2}, "charge": "−1", "hydrogen_is": "H on metal", "atoms_within_4_Å_of_the_defect_or_described_below,_by_their_numbers_in_this_cell,_xyz_in_Å": "H 174: 0.00 0.00 0.00; Ga 21: -0.59 -0.61 1.28; Ga 19: -0.24 1.00 -1.49; O 164: -1.56 1.79 -0.37; O 101: -0.14 -2.44 -0.51; O 106: 1.18 -0.18 -2.20; O 115: 1.34 2.02 -0.67; O 156: 0.90 -1.47 1.99; O 147: -1.68 -0.28 -2.11; O 135: -0.97 0.72 2.53; Ga 13: 0.80 -2.02 -2.04; O 152: -1.89 -1.98 1.23; O 162: 3.02 -0.32 0.31; Ga 48: 2.82 0.96 -0.93; Ga 58: 1.39 -2.81 0.66; Zn 71: -2.51 -1.77 -1.20; Ga 40: 1.40 3.08 0.83; O 83: 1.86 1.97 2.29; O 92: -0.52 2.33 -2.81; O 72: -0.24 3.30 1.64; Ga 25: 0.22 2.10 3.14; O 127: 2.23 -2.90 -1.11; Ga 18: -3.38 1.64 -0.72; Ga 38: -1.55 3.56 0.32", "about_this_form": ["This form came from a search for H on metal, which usually isn't the lowest at this charge: in r²SCAN a hydroxyl beside a metal–metal bond is often lower."], "nuclei": [{"nucleus": "²H of atom 174", "is": "an H on metal", "neighbours_(and_how_many_O_each_metal_has)": "Ga at 1.54 Å (3 O), Ga at 1.81 Å (5 O); nearest O at 2.41 and 2.50 Å", "C_Q_MHz": {"r²SCAN": 0.115, "LAK": 0.119, "HSE06": 0.118}, "η": {"r²SCAN": 0.08, "LAK": 0.08, "HSE06": 0.08}}, {"nucleus": "¹⁷O of atom 164", "is": "the most changed O within 4 Å", "neighbours_(and_how_many_O_each_metal_has)": "Ga at 1.86 Å (4 O), Ga at 1.90 Å (5 O), Ga at 1.90 Å (5 O)", "from_the_defect_Å": 2.41, "in_the_perfect_film": "Ga at 1.89 Å (4 O), Ga at 2.08 Å (5 O), Ga at 2.09 Å (5 O), Ga at 2.11 Å (5 O)", "moved_from_there_Å": 0.74, "in_the_perfect_film_in_r²SCAN": {"C_Q_MHz": 2.76, "η": 0.51}, "C_Q_MHz": {"r²SCAN": 4.75, "LAK": 4.46, "HSE06": 4.93}, "η": {"r²SCAN": 0.15, "LAK": 0.16, "HSE06": 0.14}}, {"nucleus": "⁷¹Ga of atom 21", "is": "the nearest metal to an H on metal", "neighbours": "O at 1.85, 1.87 and 1.89 Å; H at 1.54 Å; nearest metal Ga at 3.02 Å", "from_the_defect_Å": 1.54, "in_the_perfect_film": "O at 1.89, 1.92, 1.93, 1.95 and 2.09 Å; nearest metal Ga at 2.93 Å", "moved_from_there_Å": 0.3, "in_the_perfect_film_in_r²SCAN": {"C_Q_MHz": -18.7, "η": 0.32}, "C_Q_MHz": {"r²SCAN": -16.3, "LAK": -16.2, "HSE06": -16.4}, "η": {"r²SCAN": 0.3, "LAK": 0.31, "HSE06": 0.32}}], "other_atoms_within_4_Å": {"columns": "the atom (and its neighbours), its distance from the defect in Å, C_Q in MHz in the perfect film in r²SCAN, the same here in r²SCAN, LAK and HSE06, and η here in r²SCAN", "rows": ["Ga 19 (5 O and 1 H, was 4 O) 1.81 -24.0 -10.7 -10.8 -11.1 0.80", "O 101 (Ga3) 2.50 4.98 4.08 3.87 4.19 0.92", "O 106 (Ga2Zn) 2.50 5.00 3.39 3.16 3.56 0.78", "O 115 (Ga3) 2.52 6.02 5.67 5.31 5.88 0.40", "O 156 (Ga3) 2.63 4.10 4.88 4.56 5.05 0.66", "O 147 (Ga2Zn) 2.71 2.32 4.96 4.63 5.12 0.34", "O 135 (Ga3) 2.81 5.02 4.66 4.37 4.83 0.85", "Ga 13 (4 O) 2.98 34.8 15.4 15.6 16.0 0.76", "O 152 (Ga3, was Ga2Zn) 3.00 3.47 3.66 -3.50 3.84 0.98", "O 162 (Ga2Zn) 3.06 -4.21 -4.70 -4.40 -4.93 0.62", "Ga 48 (4 O) 3.12 -16.9 31.0 31.5 32.0 0.37", "Ga 58 (5 O) 3.20 13.3 16.4 16.5 16.8 0.40", "Zn 71 (3 O, was 4 O) 3.30 21.6 43.2 44.0 43.6 0.52", "Ga 40 (4 O) 3.48 14.2 13.7 14.0 14.1 0.49", "O 83 (Ga2Zn) 3.55 5.41 5.20 4.81 5.41 0.50", "O 92 (Ga3) 3.68 5.59 6.11 5.72 6.30 0.30", "O 72 (Ga4) 3.70 2.72 2.92 2.77 3.04 0.35", "Ga 25 (5 O) 3.78 -13.8 8.5 8.5 8.9 0.85", "O 127 (Ga3) 3.82 5.02 4.43 4.12 4.58 0.29", "Ga 18 (4 O, was 5 O) 3.82 11.4 14.8 14.9 15.4 0.31", "Ga 38 (5 O) 3.90 -24.2 13.4 13.3 13.7 0.57"]}, "run_times": ["r²SCAN ground state, with core levels and field gradients, in VASP, 2 runs (174 to 175 atoms): 493 to 775 s each on 16 vCPUs (AMD EPYC, Intel Xeon).", "LAK ground state, with core levels and field gradients, in VASP (175 atoms): 953 s on 16 vCPUs (AMD EPYC).", "HSE06 ground state, with core levels and field gradients, in VASP (175 atoms): 3,285 s on 16 vCPUs (AMD EPYC)."]}